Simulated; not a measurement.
{"formula": "CdGaCrO4", "space_group": "Imma", "property": "magnetic ground state among collinear orders", "method": {"name": "r²SCAN+U (U = 1 eV on Cr)", "program": "dft", "known_error": "On oxides and halides with a U in our tests, it told rightly whether a magnet has a net moment or is an antiferromagnet in 158 of 184, missed measured ordered moments by 0.3 μB on average, and gave an order to 10 of 11 that really have none. Its competing phases and elements may have used any of our builds. Put on one zero, their energies agreed within 0.13 meV per atom in nine of ten, but about one magnetic run in fifty ended in another state."}, "notes": ["The moments are spins alone, and a site's is that within a sphere whose radius is about 0.4 of its atom's shortest bond.", "In our tests on oxides, the gap in r²SCAN with a U missed measured ones by 0.5 eV on average, and was about as often too wide as too narrow."], "caution": "Some of these results are doubtful; see the notes after them.", "values": {"magnetic_order": "antiferromagnetic", "kind_of_order_is_decided_in_this_method": true, "net_moment_μB_per_formula_unit": 0.0, "site_moments_μB": {"Cr": [2.49, -2.49]}, "list_of_orders": [{"order": "the ground state's order (spins opposed in none of the Cr–Cr pairs at 3.06 Å, all at 5.27 Å, none at 6.07 Å and all at 6.10 Å)", "energy_meV_per_magnetic_atom": -3.0}, {"order": "spins opposed in none of the Cr–Cr pairs at 3.06 Å, half at 5.27 Å, all at 6.07 Å and half at 6.10 Å", "energy_meV_per_magnetic_atom": -1.6}, {"order": "parallel spins", "energy_meV_per_magnetic_atom": 0}, {"order": "spins opposed in half of the Cr–Cr pairs at 3.06 Å, half at 5.27 Å, all at 6.07 Å and half at 6.10 Å", "energy_meV_per_magnetic_atom": 2.7}, {"order": "spins opposed in all of the Cr–Cr pairs at 3.06 Å, half at 5.27 Å, all at 6.07 Å and half at 6.10 Å", "energy_meV_per_magnetic_atom": 8.1}]}, "structure": {"cell": {"a": 6.067, "b": 6.119, "c": 8.627}, "sites": [["Cd", "4e", 0, 0.25, 0.6262], ["Ga", "4c", 0.25, 0.25, 0.25], ["Cr", "4a", 0, 0, 0], ["O", "8h", 0, 0.037, 0.2323], ["O", "8i", 0.2138, 0.25, 0.0193]], "relaxed_in": "r²SCAN+U (U = 1 eV on Cr)", "starting_structure": "a calculated one from the Alexandria database"}, "ground_state": {"method": "r²SCAN+U", "program": "dft", "energy_above_hull_meV_per_atom": 0}, "notes_on_the_results": {"notes": ["By their coarse meshes of k-points, the list's energies can be several meV off.", "Spins are parallel out to 3.06 Å, and opposed in all of the Cr–Cr pairs at 5.27 Å and in none at 6.07 Å. The spins form alternating (001) layers, 4.3 Å apart.", "This is the lowest state found from nine collinear starts. The list's distances and energies, per Cr, are from rougher runs with fewer k-points, on the structure relaxed from parallel spins. With the full k-points, and relaxed only where that promised a gain, this state lies 3.0 meV per Cr below parallel spins. Relaxing this order promised next to no gain, so its structure is the one to which the parallel start relaxed. The list leaves out further states, from +3.0 up."]}}